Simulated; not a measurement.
{"defect": "a vacancy of Ga", "place": "4.2 Å into the GaN from interface 2, the N face, (000-1), of GaN under HfO₂", "stack": "HfO₂ on GaN(0001)", "series": ["the Ga vacancy in a stack of HfO₂ on GaN(0001), by its depth at interface 2, the N face, (000-1), of GaN under HfO₂"], "model": "The clean cell has 263 atoms and is 11.5 × 11.5 Å in the plane. It repeats 13 Å of GaN and 10 Å of amorphous HfO₂, with no vacuum. The cell is a periodic stack of 13 Å of GaN(0001), at its own r²SCAN lattice in the plane, and 10 Å of amorphous HfO₂, of about 9.7 g/cm³. The channel's two faces have 14 Ga–O, 12 N–Hf, 3 N–H and 1 Ga–H bonds. The film has just enough oxygen to close every shell. The learned potentials NEP89 and PET-MAD melted the film and cooled it over about 110 ps, with restraints that kept the faces' chosen bonds, the layers and a small dipole, and kept it from crystallising. It was chosen from several such quenches for a clean gap and a weak field in the channel, in r²SCAN. r²SCAN made and undid 12 defects in it, to let it settle, and relaxed its atoms and its period. A real interface has many local structures, and this is only one model.", "method": "Plane-wave PAW DFT in our DFT code, with waves that fade out about a cutoff of 510 eV and end at 561, the one k-point (¼, ¼, ¼) and 0.01 eV of Gaussian smearing. The meta-GGA r²SCAN and the screened hybrid HSE06 each relaxed all the atoms, at a fixed lattice. The learned potential PET-MAD, which knows no charge, relaxed 86 starts near this site and proposed 32 forms. Rough neutral single points, and then the relaxed states' orbitals, suggested which charges could be stable with the Fermi level between about -0.2 and 3.5 eV on HSE06's scale below. No charge past ±4 was tried, nor past ±2 in a cell that differs from the clean one only by an O atom or an added H. r²SCAN relaxed the likeliest forms, and some that were built by rule, with the charge +4, +3, +2, +1, 0, −1, −2 or −3. In each charge that it held, it also relaxed any new form among the lowest two that another learned potential found from those forms and 32 or more distortions. That search had two rounds, whose starts and forms are counted together, repeats included. The second had more and other distortions, and handed up to twice as many forms to r²SCAN. HSE06 relaxed the lowest of them and further starts, with the charge +4, +3, +2, +1, 0, −1, −2 or −3. Each charge's lowest state was then solved again, in every functional, with a free spin and a search for lower electronic states. A charge counts only if it stays at the defect. Its periodic images are removed by this study's own solution of Komsa and Pasquarello's model, with a Gaussian charge and a fitted dipole between layers of calculated permittivity, lined up at the far atoms. As a check, HSE06 relaxed each state again in a cell of twice the area, without that search. A layer's band edges are calculated apart, in the same functional on a k-mesh, and lined up by the potential at its inner atoms. They are the bulk material's, and lack a thin layer's confinement, though a monolayer's are those of the lone sheet. A crystal's have r²SCAN's shift from spin–orbit coupling, which nothing else has, and a glass's lie in the tails of its bands. No energy has vibrations or temperature.", "known_errors": "Against 10 measured levels of dangling bonds at Si and SiC under SiO₂, HSE06 was 0.58 eV off on average (28% of the gap). That failed our check, as it did no better between like cases than predicting no change. On Si its +1/0 levels were on average 0.31 eV too low (28%), and its 0/−1 levels 0.13 eV too high (12%). On SiC those of a C adatom over a second-layer C, which may not be the measured centre, were 2.01 eV too high (62%). On the hollow site, which was tried afterwards, its +1/0 level was 0.43 eV too low (13%), and its 0/−1 level 0.92 eV too high (28%). Against 46 measured levels of main-group defects in bulk crystals, placed in the middle of such stacks' channels, HSE06 gave a value for 43, and was 0.13 eV off on average (7% of the gap). That missed our marks, but beat predicting no change between like cases. Against 24 measured levels of transition metals placed likewise, HSE06 was 0.18 eV off on average (13% of the gap). That passed our check. Against 9 measured levels in insulators, which are less surely assigned, HSE06 gave a value for 7, and was 0.54 eV off on average (8% of the insulator's calculated gap), mostly too low. That missed our marks, but beat predicting no change between like cases. Against 36 measured valence offsets at insulators, HSE06 was 0.73 eV off on average (36% of their size), mostly too low. That missed our marks, but beat predicting no change between like cases. HSE06's isotropic hyperfine couplings were a median of 22% from 9 measured ones. That missed our marks, but beat predicting no change between like cases. This stack's HSE06 barrier for holes from GaN into amorphous HfO₂, at its (0001) face, is 0.45 eV (75%) over the median of 5 laboratories' measurements, which span 1.1 eV. This stack's HSE06 barrier for holes from GaN into amorphous HfO₂, at its (000-1) face, is 0.71 eV (51%) under one laboratory's measurement. A 4×4 k-mesh moved r²SCAN's formation energies of seven defects by up to 0.03 eV (about 1%) in a stack on Si that is 12 Å wide, and a Si vacancy's by 0.18 eV (about 5%) in one of 11 Å. The search for forms had one round unless the method says two, and it can miss a lower one, above all in a glass. After one round, a harder search put some charge over 0.1 eV lower in r²SCAN in 18 of 70 random defects, by 0.55 eV on average (19% of those formation energies) and up to 1.3. After two, a third round did so in 8 of 50 others, by 0.47 eV on average (23% of those formation energies) and up to 1.0. A state with fewer than two unpaired electrons had our DFT code's light search for lower electronic states, and its standard one lowered none of 180 such states. In 139 defects, VASP's r²SCAN levels on the same structures differed by 0.02 eV on average (0.8% of the first layer's HSE06 gap).", "notes": ["In HSE06's charge +4, +3, +2 and +1 a neighbouring N has moved into the vacant site and left its own, which makes another defect. So a level between such a charge and another joins two different defects.", "In charge +1 the atoms ended in different forms in HSE06 and r²SCAN, so part of their difference is one of structure.", "In HSE06's charge +4 and +3 the stack has rebonded well beyond the defect, and an atom over 5 Å away has moved by over 1 Å. Its energy and levels include that rearrangement.", "A cell of twice the area moves HSE06's energy of charge +4 by +0.21 eV, so the values aren't converged to better than that."], "conventions": "Edges, levels and orbitals count from each functional's own valence edge of GaN, where that layer comes nearest to the defect. A formation energy has the Fermi level there, and exchanges atoms with α-Ga. A solid element has its r²SCAN structure, a dense k-mesh, and no spin unless it's Cr, Mn, Fe, Co or Ni. A hybrid's energy for a metal is a doubtful zero, as the program often warned there of an unstable state, and its search lowered Co and Ni by 0.1 to 0.3 eV an atom. Atoms keep their numbers in the clean stack. The near atoms' places count from the defect's centre, with z across the layers. Each is at its periodic image nearest that, so a bond may cross the cell's edge. An IAO charge is an atom's charge in our DFT code's intrinsic atomic orbitals. A distortion includes any shift of whole layers against each other, which so small a cell can exaggerate.", "the_site_in_the_clean_stack_in_HSE06": {"atoms": [{"atom": "Ga49", "bonds_angstrom": ["N 1.943", "N 1.945", "N 1.947", "N 1.965"], "bond_angles_degrees": [106.8, 108.9, 109.3, 110.1, 110.7, 111.0], "iao_charge": 0.85}], "distances_between_its_neighbours_angstrom": [3.14, 3.16, 3.19, 3.19, 3.2, 3.22]}, "band_edges_eV": {"HSE06": {"GaN": {"valence": 0.0, "conduction": 3.21}, "amorphous HfO₂": {"valence": -0.64, "conduction": 4.91}}, "HISS": {"GaN": {"valence": 0.0, "conduction": 4.06}, "amorphous HfO₂": {"valence": -0.79, "conduction": 5.57}}, "TASK": {"GaN": {"valence": 0.0, "conduction": 3.11}, "amorphous HfO₂": {"valence": -0.51, "conduction": 4.81}}, "r²SCAN": {"GaN": {"valence": 0.0, "conduction": 2.36}, "amorphous HfO₂": {"valence": -0.44, "conduction": 4.0}}, "G₀W₀ from HSE06, in the bulk crystal, on HSE06's scale, with no like correction to the defect's levels": {"known_error": "G₀W₀'s edges aren't shown to be better than the hybrids'. It has no vertex terms or vibrations, its gap of Si is 1.41 eV, or 26% over the 1.12 measured at room temperature, and a start from r²SCAN made seven crystals' gaps 6 to 15% narrower.", "GaN": {"valence": -0.8, "conduction": 3.11}}}, "lowest held charges as the Fermi level rises through the gap of GaN": {"HSE06": ["+4", "+3", "−1", "−2", "−3"], "HISS": ["+4", "+3", "−1", "−2", "−3"], "TASK": ["+3", "0", "−1", "−2", "−3"], "r²SCAN": ["+3", "0", "−1", "−2", "−3"]}, "charge_transition_levels": [{"charges": "+4/+3", "eV": {"HSE06": 0.52, "HISS": 0.99, "TASK": -0.03, "r²SCAN": 0.0}, "against GaN": {"in the gap": ["HSE06", "HISS", "r²SCAN"], "under the valence edge": ["TASK"]}, "in_HSE06": {"both_charges_can_be_the_lowest": true, "mass_weighted_distortion_angstrom_root_u": 2.1, "from the edges of GaN, eV": {"over_valence": 0.52, "under_conduction": 2.69}, "from the edges of amorphous HfO₂, eV": {"over_valence": 1.16, "under_conduction": 4.39}, "at the fixed atoms of charge +4": {"vertical_level_eV": 1.2, "relaxation_energy_eV": 0.68}, "at the fixed atoms of charge +3": {"vertical_level_eV": -0.14, "relaxation_energy_eV": 0.66}, "eV in a cell of twice the area": 0.45}}, {"charges": "+3/+2", "eV": {"HSE06": 1.66, "HISS": 1.98, "TASK": 1.54, "r²SCAN": 1.24}, "against GaN": {"in the gap": ["HSE06", "HISS", "TASK", "r²SCAN"]}, "in_HSE06": {"both_charges_can_be_the_lowest": false, "mass_weighted_distortion_angstrom_root_u": 19.9, "note": "The two charges differ in their bonds, so the distortion and any relaxation energy include that rebonding, which may have a barrier.", "from the edges of GaN, eV": {"over_valence": 1.66, "under_conduction": 1.55}, "from the edges of amorphous HfO₂, eV": {"over_valence": 2.3, "under_conduction": 3.25}, "at the fixed atoms of charge +3": {"vertical_level_eV": 2.81, "relaxation_energy_eV": 1.16}, "at the fixed atoms of charge +2": {"vertical_level_eV": 0.1, "relaxation_energy_eV": 1.55}, "eV in a cell of twice the area": 1.61}}, {"charges": "+3/0", "eV": {"HSE06": 1.38, "HISS": 1.67, "TASK": 0.72, "r²SCAN": 0.68}, "against GaN": {"in the gap": ["HSE06", "HISS", "TASK", "r²SCAN"]}}, {"charges": "+3/−1", "eV": {"HSE06": 1.36, "HISS": 1.65, "TASK": 0.74, "r²SCAN": 0.73}, "against GaN": {"in the gap": ["HSE06", "HISS", "TASK", "r²SCAN"]}, "in_HSE06": {"both_charges_can_be_the_lowest": true, "mass_weighted_distortion_angstrom_root_u": 21.5, "that without the shift of the whole GaN against the rest": 19.5, "note": "The two charges differ in their bonds, so the distortion and any relaxation energy include that rebonding, which may have a barrier.", "from the edges of GaN, eV": {"over_valence": 1.36, "under_conduction": 1.85}, "from the edges of amorphous HfO₂, eV": {"over_valence": 2.01, "under_conduction": 3.55}, "eV in a cell of twice the area": 1.33}}, {"charges": "+2/+1", "eV": {"HSE06": 1.48, "HISS": 2.15, "TASK": 0.59, "r²SCAN": 0.67}, "against GaN": {"in the gap": ["HSE06", "HISS", "TASK", "r²SCAN"]}, "in_HSE06": {"both_charges_can_be_the_lowest": false, "mass_weighted_distortion_angstrom_root_u": 19.1, "note": "The two charges differ in their bonds, so the distortion and any relaxation energy include that rebonding, which may have a barrier.", "from the edges of GaN, eV": {"over_valence": 1.48, "under_conduction": 1.73}, "from the edges of amorphous HfO₂, eV": {"over_valence": 2.12, "under_conduction": 3.43}, "at the fixed atoms of charge +2": {"vertical_level_eV": 2.89, "relaxation_energy_eV": 1.41}, "at the fixed atoms of charge +1": {"vertical_level_eV": 0.2, "relaxation_energy_eV": 1.29}, "eV in a cell of twice the area": 1.34}}, {"charges": "+1/0", "eV": {"HSE06": 1.0, "HISS": 0.88, "TASK": 0.02, "r²SCAN": 0.12}, "against GaN": {"in the gap": ["HSE06", "HISS", "TASK", "r²SCAN"]}, "in_HSE06": {"both_charges_can_be_the_lowest": false, "mass_weighted_distortion_angstrom_root_u": 13.5, "note": "The two charges differ in their bonds, so the distortion and any relaxation energy include that rebonding, which may have a barrier.", "from the edges of GaN, eV": {"over_valence": 1.0, "under_conduction": 2.21}, "from the edges of amorphous HfO₂, eV": {"over_valence": 1.64, "under_conduction": 3.92}, "at the fixed atoms of charge +1": {"vertical_level_eV": 3.19, "relaxation_energy_eV": 2.19}, "at the fixed atoms of charge 0": {"vertical_level_eV": 0.34, "relaxation_energy_eV": 0.66}, "eV in a cell of twice the area": 1.03}}, {"charges": "0/−1", "eV": {"HSE06": 1.32, "HISS": 1.6, "TASK": 0.82, "r²SCAN": 0.89}, "against GaN": {"in the gap": ["HSE06", "HISS", "TASK", "r²SCAN"]}, "in_HSE06": {"both_charges_can_be_the_lowest": false, "from the edges of GaN, eV": {"over_valence": 1.32, "under_conduction": 1.89}, "from the edges of amorphous HfO₂, eV": {"over_valence": 1.96, "under_conduction": 3.6}, "at the fixed atoms of charge 0": {"vertical_level_eV": 1.8, "relaxation_energy_eV": 0.48}, "at the fixed atoms of charge −1": {"vertical_level_eV": 0.73, "relaxation_energy_eV": 0.59}, "eV in a cell of twice the area": 1.35}}, {"charges": "−1/−2", "eV": {"HSE06": 1.6, "HISS": 2.07, "TASK": 1.1, "r²SCAN": 1.13}, "against GaN": {"in the gap": ["HSE06", "HISS", "TASK", "r²SCAN"]}, "in_HSE06": {"both_charges_can_be_the_lowest": true, "mass_weighted_distortion_angstrom_root_u": 1.9, "from the edges of GaN, eV": {"over_valence": 1.6, "under_conduction": 1.61}, "from the edges of amorphous HfO₂, eV": {"over_valence": 2.24, "under_conduction": 3.32}, "at the fixed atoms of charge −1": {"vertical_level_eV": 2.26, "relaxation_energy_eV": 0.66}, "at the fixed atoms of charge −2": {"vertical_level_eV": 1.06, "relaxation_energy_eV": 0.54}, "eV in a cell of twice the area": 1.65}}, {"charges": "−2/−3", "eV": {"HSE06": 2.02, "HISS": 2.5, "TASK": 1.5, "r²SCAN": 1.54}, "against GaN": {"in the gap": ["HSE06", "HISS", "TASK", "r²SCAN"]}, "in_HSE06": {"both_charges_can_be_the_lowest": true, "mass_weighted_distortion_angstrom_root_u": 2.3, "from the edges of GaN, eV": {"over_valence": 2.02, "under_conduction": 1.19}, "from the edges of amorphous HfO₂, eV": {"over_valence": 2.66, "under_conduction": 2.89}, "at the fixed atoms of charge −2": {"vertical_level_eV": 2.81, "relaxation_energy_eV": 0.79}, "at the fixed atoms of charge −3": {"vertical_level_eV": 1.38, "relaxation_energy_eV": 0.64}, "eV in a cell of twice the area": 2.03}}], "U = E(q+1) + E(q−1) − 2E(q), in eV, by q": {"+3": {"HSE06": 1.14, "HISS": 0.99, "TASK": 1.57, "r²SCAN": 1.24}, "+2": {"HSE06": -0.17, "HISS": 0.17, "TASK": -0.96, "r²SCAN": -0.57}, "+1": {"HSE06": -0.49, "HISS": -1.27, "TASK": -0.56, "r²SCAN": -0.55}, "0": {"HSE06": 0.32, "HISS": 0.72, "TASK": 0.8, "r²SCAN": 0.76}, "−1": {"HSE06": 0.28, "HISS": 0.47, "TASK": 0.28, "r²SCAN": 0.24}, "−2": {"HSE06": 0.43, "HISS": 0.44, "TASK": 0.41, "r²SCAN": 0.41}}, "charge_states": [{"charge": "+4", "formation_energy_eV": {"HSE06": 3.16, "HISS": 2.08, "r²SCAN": 5.38}, "in_HSE06": {"net_spin_moment_mu_B": 1, "atoms": [{"atom": "N37", "bonds_angstrom": {"Ga22": 1.869, "Ga53": 1.873, "Ga54": 1.876}, "bond_angles_degrees": [106.5, 108.7, 112.3], "iao_charge": -0.87, "iao_charge_in_the_clean_stack": -0.86}, {"atom": "N34", "bonds_angstrom": {"N33": 1.112, "Ga50": 2.297}, "bond_angles_degrees": [136.7], "iao_charge": -0.05, "iao_charge_in_the_clean_stack": -0.86}, {"atom": "N33", "bonds_angstrom": {"N34": 1.112}, "iao_charge": 0.15, "iao_charge_in_the_clean_stack": -0.86}, {"atom": "N64", "bonds_angstrom": {"Ga79": 1.929, "Ga78": 1.929, "Ga82": 1.937}, "bond_angles_degrees": [115.7, 116.1, 117.5], "iao_charge": -0.58, "iao_charge_in_the_clean_stack": -0.85}, {"atom": "N13", "bonds_angstrom": {"Ga18": 1.84, "Ga29": 1.935, "Ga28": 1.982, "Ga58": 2.061}, "bond_angles_degrees": [92.8, 93.8, 110.4, 114.5, 118.2, 125.6], "iao_charge": -0.86, "iao_charge_in_the_clean_stack": -0.91}, {"atom": "Hf230", "bonds_angstrom": {"O249": 1.971, "O205": 1.999, "O225": 2.031, "O169": 2.033, "N10": 2.315}, "iao_charge": 1.55, "iao_charge_in_the_clean_stack": 1.57}, {"atom": "Ga18", "bonds_angstrom": {"N13": 1.84, "N4": 1.89, "N3": 1.91, "O237": 1.99}, "bond_angles_degrees": [88.9, 92.3, 98.6, 115.1, 115.3, 128.5], "iao_charge": 0.82, "iao_charge_in_the_clean_stack": 0.78}, {"atom": "Ga19", "bonds_angstrom": {"N4": 1.895, "N5": 1.903, "N14": 1.967, "O217": 2.141}, "bond_angles_degrees": [85.9, 97.5, 105.3, 114.8, 116.7, 124.9], "iao_charge": 0.86, "iao_charge_in_the_clean_stack": 0.81}], "distances_across_the_defect_angstrom": {"N34–N33": 1.11, "N37–N33": 2.3, "N33–N64": 2.69, "N37–N34": 2.91, "N34–N64": 3.07, "N37–N64": 3.37}, "new_bonds_angstrom": {"N1–Hf250": 2.64, "N13–Ga58": 2.06, "Ga18–O237": 1.99, "Ga19–O217": 2.14, "N33–N34": 1.11}, "broken_bonds_angstrom": {"N13–Hf230": 3.78, "Ga18–N33": 3.15, "Ga19–N34": 3.17, "N33–Ga48": 3.83, "N33–Ga58": 3.21, "N34–Ga59": 2.47, "Hf184–O233": 3.27, "Hf226–O233": 3.64, "O240–Hf263": 2.99}, "largest_move_of_a_host_atom_angstrom": {"within 5 Å": 2.01, "beyond": 1.15}, "hirshfeld_spins": {"N64": 0.74}, "hyperfine_couplings_MHz": [{"atom": "N64", "isotope": "N-14", "isotropic": 33.0, "principal_values": [-6.2, -6.2, 111.3]}, {"atom": "Ga79", "isotope": "Ga-69", "isotropic": -109.6, "principal_values": [-111.0, -110.4, -107.3]}, {"atom": "Ga78", "isotope": "Ga-69", "isotropic": -107.6, "principal_values": [-109.1, -108.1, -105.6]}, {"atom": "N97", "isotope": "N-14", "isotropic": 4.8, "principal_values": [2.3, 2.3, 9.8]}], "localised_orbitals": [{"eV": -0.68, "spin": "up", "filling": 1.0, "share_on_the_near_atoms": 0.61, "largest_shares": {"N37": 0.42}}, {"eV": -0.66, "spin": "down", "filling": 1.0, "share_on_the_near_atoms": 0.62, "largest_shares": {"N37": 0.42}}, {"eV": 1.19, "spin": "down", "filling": 0.0, "share_on_the_near_atoms": 0.81, "largest_shares": {"N64": 0.63}}, {"eV": 2.23, "spin": "up", "filling": 0.0, "share_on_the_near_atoms": 0.77, "largest_shares": {"N33": 0.28, "N34": 0.17, "N37": 0.07, "Ga59": 0.06}}, {"eV": 2.24, "spin": "down", "filling": 0.0, "share_on_the_near_atoms": 0.77, "largest_shares": {"N33": 0.28, "N34": 0.17, "N37": 0.07, "Ga59": 0.06}}], "included_correction_for_periodic_images_eV": 0.89, "near_atoms_angstrom": {"N33": [-0.41, 0.21, -0.37], "N34": [-1.02, 1.14, -0.39], "N37": [1.84, 0.63, -0.52], "N64": [0.05, 0.06, 2.27], "Ga22": [1.86, 0.64, -2.39], "Ga53": [3.08, -0.65, 0.08], "Ga78": [-0.42, -1.77, 2.62], "N4": [0.25, 0.1, -3.23], "Ga79": [-1.31, 1.37, 2.68], "Ga82": [1.88, 0.6, 2.64], "Ga54": [2.29, 2.37, 0.03], "Ga58": [-2.4, -2.29, -0.15], "Ga18": [-0.4, -1.65, -2.92], "Ga50": [-0.7, 3.36, 0.12], "Ga48": [1.21, -3.22, 0.16], "Ga59": [-3.39, 0.83, 0.19], "N13": [-2.0, -2.16, -2.17], "Ga19": [-1.05, 1.44, -3.55], "Ga29": [-3.35, -0.81, -2.48], "N3": [0.89, -3.04, -3.12], "N14": [-2.92, 0.85, -3.37], "N5": [-0.73, 3.32, -3.42], "O237": [-0.92, -1.75, -4.84], "Ga28": [-2.49, -4.06, -2.49], "O217": [-0.8, 0.97, -5.62], "O225": [-3.6, -1.21, -5.73], "N10": [-4.25, -4.32, -3.28], "O249": [-2.22, -4.06, -5.4], "Hf230": [-3.96, -3.15, -5.26], "O169": [5.61, -3.78, -5.57], "O205": [-3.79, -3.36, -7.24]}}, "change of HSE06's formation energy in a cell of twice the area, eV": 0.21, "higher_forms_without_the_electronic_search": {"r²SCAN": [{"eV_higher": 0.24, "net_spin_moment_mu_B": 1, "new_bonds_angstrom": {"N1–Hf250": 2.68, "N13–Ga58": 2.06, "Ga18–O237": 1.98, "N33–N34": 1.4, "N33–N37": 1.46, "N33–N64": 1.47}, "broken_bonds_angstrom": {"N13–Hf230": 3.72, "Ga18–N33": 3.88, "Ga19–N34": 2.59, "N33–Ga48": 3.85, "N33–Ga58": 3.82, "Hf184–O233": 3.24, "Hf226–O233": 3.65}}, {"eV_higher": 0.56, "net_spin_moment_mu_B": 1, "new_bonds_angstrom": {"Ga18–O237": 2.05, "Ga19–O217": 2.16, "N33–N34": 1.13, "N33–Ga50": 2.23}, "broken_bonds_angstrom": {"Ga18–N33": 4.01, "Ga19–N34": 3.48, "N33–Ga48": 4.91, "N33–Ga58": 3.81, "N34–Ga50": 3.14, "N34–Ga59": 3.03, "Hf184–O233": 3.0, "Hf226–O233": 3.44, "O240–Hf263": 2.9}}, {"eV_higher": 0.69, "net_spin_moment_mu_B": 1, "new_bonds_angstrom": {"N1–Hf250": 2.72, "Ga19–O217": 2.11, "N33–N34": 1.42, "N34–N37": 1.45, "N34–N64": 1.46}, "broken_bonds_angstrom": {"N13–Hf230": 2.91, "Ga19–N34": 4.38, "N34–Ga50": 3.83, "N34–Ga59": 3.86, "Hf184–O233": 3.07, "Hf226–O233": 3.44, "O240–Hf263": 3.0}}, {"eV_higher": 0.81, "net_spin_moment_mu_B": 1, "new_bonds_angstrom": {"Ga19–O217": 2.13, "N34–N37": 1.37, "N34–N64": 1.28}, "broken_bonds_angstrom": {"Ga19–N34": 4.19, "N34–Ga50": 3.0, "N34–Ga59": 3.74, "N64–Ga78": 2.73, "Hf184–O233": 2.89, "Hf226–O233": 3.31, "O240–Hf263": 3.0}}]}}, {"charge": "+3", "formation_energy_eV": {"HSE06": 3.68, "HISS": 3.07, "r²SCAN": 5.38}, "in_HSE06": {"net_spin_moment_mu_B": 0, "atoms": [{"atom": "N37", "bonds_angstrom": {"Ga22": 1.848, "Ga53": 1.864, "Ga54": 1.866}, "bond_angles_degrees": [108.2, 110.4, 112.4], "iao_charge": -0.87, "iao_charge_in_the_clean_stack": -0.86}, {"atom": "N34", "bonds_angstrom": {"N33": 1.118, "Ga50": 2.224}, "bond_angles_degrees": [133.5], "iao_charge": -0.1, "iao_charge_in_the_clean_stack": -0.86}, {"atom": "N33", "bonds_angstrom": {"N34": 1.118}, "iao_charge": 0.17, "iao_charge_in_the_clean_stack": -0.86}, {"atom": "N64", "bonds_angstrom": {"Ga78": 1.861, "Ga79": 1.865, "Ga82": 1.877}, "bond_angles_degrees": [112.1, 112.4, 113.7], "iao_charge": -0.9, "iao_charge_in_the_clean_stack": -0.85}, {"atom": "N13", "bonds_angstrom": {"Ga18": 1.838, "Ga29": 1.934, "Ga28": 1.98, "Ga58": 2.082}, "bond_angles_degrees": [92.7, 93.5, 110.6, 114.7, 118.1, 125.4], "iao_charge": -0.86, "iao_charge_in_the_clean_stack": -0.91}, {"atom": "Hf230", "bonds_angstrom": {"O249": 1.971, "O205": 2.003, "O169": 2.034, "O225": 2.034, "N10": 2.308}, "iao_charge": 1.55, "iao_charge_in_the_clean_stack": 1.57}, {"atom": "Ga18", "bonds_angstrom": {"N13": 1.838, "N4": 1.891, "N3": 1.912, "O237": 2.001}, "bond_angles_degrees": [88.4, 91.8, 98.4, 115.0, 115.3, 129.0], "iao_charge": 0.83, "iao_charge_in_the_clean_stack": 0.78}, {"atom": "Ga19", "bonds_angstrom": {"N4": 1.892, "N5": 1.903, "N14": 1.963, "O217": 2.191}, "bond_angles_degrees": [84.6, 96.6, 104.2, 115.4, 117.2, 125.0], "iao_charge": 0.86, "iao_charge_in_the_clean_stack": 0.81}], "distances_across_the_defect_angstrom": {"N34–N33": 1.12, "N37–N33": 2.35, "N33–N64": 2.48, "N37–N34": 2.96, "N34–N64": 3.01, "N37–N64": 3.28}, "new_bonds_angstrom": {"N1–Hf250": 2.63, "N13–Ga58": 2.08, "Ga18–O237": 2.0, "Ga19–O217": 2.19, "N33–N34": 1.12}, "broken_bonds_angstrom": {"N13–Hf230": 3.78, "Ga18–N33": 3.22, "Ga19–N34": 3.06, "N33–Ga48": 3.88, "N33–Ga58": 3.22, "N34–Ga59": 2.47, "Hf184–O233": 3.27, "Hf226–O233": 3.64, "O240–Hf263": 2.98}, "largest_move_of_a_host_atom_angstrom": {"within 5 Å": 2.07, "beyond": 1.15}, "localised_orbitals": [{"eV": -0.3, "spin": "both", "filling": 1.0, "share_on_the_near_atoms": 0.71, "largest_shares": {"N37": 0.44}}, {"eV": -0.02, "spin": "both", "filling": 1.0, "share_on_the_near_atoms": 0.72, "largest_shares": {"N64": 0.51}}, {"eV": 2.6, "spin": "both", "filling": 0.0, "share_on_the_near_atoms": 0.74, "largest_shares": {"N33": 0.26, "N34": 0.15, "Ga48": 0.07, "Ga58": 0.07}}, {"eV": 3.1, "spin": "both", "filling": 0.0, "share_on_the_near_atoms": 0.55, "largest_shares": {"Ga48": 0.17, "N33": 0.12, "N34": 0.07, "Ga58": 0.05}}, {"eV": 3.32, "spin": "both", "filling": 0.0, "share_on_the_near_atoms": 0.79, "largest_shares": {"N33": 0.36, "N34": 0.28}}], "included_correction_for_periodic_images_eV": 0.36, "near_atoms_angstrom": {"N33": [-0.44, 0.27, -0.32], "N34": [-1.03, 1.21, -0.46], "N37": [1.87, 0.64, -0.55], "N64": [0.03, 0.06, 2.1], "Ga22": [1.86, 0.64, -2.4], "Ga78": [-0.41, -1.68, 2.59], "Ga53": [3.07, -0.64, 0.09], "Ga82": [1.77, 0.56, 2.6], "Ga79": [-1.25, 1.3, 2.65], "N4": [0.25, 0.1, -3.25], "Ga54": [2.29, 2.36, 0.04], "Ga58": [-2.39, -2.29, -0.13], "Ga18": [-0.4, -1.64, -2.91], "Ga50": [-0.71, 3.33, 0.12], "Ga48": [1.2, -3.21, 0.18], "Ga59": [-3.37, 0.83, 0.2], "N13": [-2.0, -2.16, -2.17], "Ga19": [-1.05, 1.45, -3.52], "Ga29": [-3.35, -0.81, -2.47], "N3": [0.89, -3.04, -3.12], "N14": [-2.92, 0.85, -3.37], "N5": [-0.72, 3.32, -3.41], "O237": [-0.92, -1.76, -4.84], "Ga28": [-2.48, -4.05, -2.48], "O217": [-0.8, 0.97, -5.64], "O225": [-3.6, -1.21, -5.73], "N10": [-4.24, -4.31, -3.27], "O249": [-2.22, -4.06, -5.39], "Hf230": [-3.96, -3.15, -5.25], "O169": [5.61, -3.78, -5.57], "O205": [-3.79, -3.36, -7.23]}}, "change of HSE06's formation energy in a cell of twice the area, eV": 0.14, "higher_forms_without_the_electronic_search": {"r²SCAN": [{"eV_higher": 0.42, "net_spin_moment_mu_B": 0, "new_bonds_angstrom": {"Ga18–O237": 2.06, "Ga19–O217": 2.25, "N33–N34": 1.15, "N33–Ga50": 2.17, "N33–Ga59": 2.33, "Hf226–O262": 2.65}, "broken_bonds_angstrom": {"Ga18–N33": 4.0, "Ga19–N34": 3.49, "N33–Ga48": 4.97, "N33–Ga58": 3.86, "N34–Ga50": 3.04, "N34–Ga59": 2.94, "Hf184–O233": 2.99, "Hf226–O233": 3.43, "O240–Hf263": 2.89}}, {"eV_higher": 0.65, "net_spin_moment_mu_B": 0, "new_bonds_angstrom": {"N1–Hf250": 2.72, "Ga19–O217": 2.13, "N33–N34": 1.54, "N34–N37": 1.55, "N34–N64": 1.57}, "broken_bonds_angstrom": {"Ga19–N34": 4.15, "N34–Ga50": 3.56, "N34–Ga59": 3.59, "Hf184–O233": 3.04, "Hf226–O233": 3.4, "O240–Hf263": 3.01}}, {"eV_higher": 0.72, "net_spin_moment_mu_B": 0, "new_bonds_angstrom": {"Ga19–O217": 2.15, "N34–N37": 1.38, "N34–N64": 1.37}, "broken_bonds_angstrom": {"Ga19–N34": 4.2, "N34–Ga50": 3.18, "N34–Ga59": 3.68, "Hf184–O233": 2.86, "Hf226–O233": 3.27, "O240–Hf263": 3.01}}, {"eV_higher": 0.93, "net_spin_moment_mu_B": 0, "new_bonds_angstrom": {"Ga19–O217": 2.22, "N34–N37": 1.19}, "broken_bonds_angstrom": {"Ga19–N34": 3.83, "N34–Ga50": 3.31, "N34–Ga59": 3.75, "N37–Ga54": 2.36}}, {"eV_higher": 1.18, "net_spin_moment_mu_B": 0, "new_bonds_angstrom": {"Ga19–O217": 2.21, "N33–N34": 1.29, "N33–N37": 1.41, "N33–N64": 1.4}, "broken_bonds_angstrom": {"Ga18–N33": 3.85, "Ga19–N34": 3.16, "N33–Ga48": 3.63, "N33–Ga58": 3.67, "Hf184–O233": 2.92, "Hf226–O233": 3.33, "O240–Hf263": 3.02}}, {"eV_higher": 1.29, "net_spin_moment_mu_B": 0, "new_bonds_angstrom": {"Ga19–O217": 2.21, "N33–N64": 1.4, "N34–N64": 1.29, "N37–N64": 1.43}, "broken_bonds_angstrom": {"Ga19–N34": 3.21, "N64–Ga78": 3.52, "N64–Ga79": 3.5, "N64–Ga82": 3.53, "Hf184–O233": 2.91, "Hf226–O233": 3.32}}, {"eV_higher": 1.68, "net_spin_moment_mu_B": 0, "new_bonds_angstrom": {"N37–N64": 1.2}, "broken_bonds_angstrom": {"Ga22–N37": 3.7, "N37–Ga53": 3.26, "N37–Ga54": 3.45, "N64–Ga79": 2.35}}]}}, {"charge": "+2", "formation_energy_eV": {"HSE06": 5.34, "HISS": 5.05, "r²SCAN": 6.62}, "in_HSE06": {"net_spin_moment_mu_B": 1, "atoms": [{"atom": "N37", "bonds_angstrom": {"N34": 1.428, "Ga54": 2.017, "Ga53": 2.03, "Ga22": 2.053}, "bond_angles_degrees": [98.6, 100.5, 102.0, 107.9, 119.0, 126.0], "iao_charge": -0.52, "iao_charge_in_the_clean_stack": -0.86}, {"atom": "N34", "bonds_angstrom": {"N64": 1.423, "N37": 1.428}, "bond_angles_degrees": [118.0], "iao_charge": -0.04, "iao_charge_in_the_clean_stack": -0.86}, {"atom": "N33", "bonds_angstrom": {"Ga58": 1.846, "Ga48": 1.861, "Ga18": 1.871}, "bond_angles_degrees": [109.0, 113.4, 113.5], "iao_charge": -0.92, "iao_charge_in_the_clean_stack": -0.86}, {"atom": "N64", "bonds_angstrom": {"N34": 1.423, "Ga82": 1.981, "Ga79": 2.019, "Ga78": 2.141}, "bond_angles_degrees": [99.7, 104.9, 105.8, 108.4, 109.3, 127.3], "iao_charge": -0.52, "iao_charge_in_the_clean_stack": -0.85}, {"atom": "Ga19", "bonds_angstrom": {"N5": 1.887, "N4": 1.9, "N14": 1.95, "O217": 2.174}, "bond_angles_degrees": [84.6, 97.8, 102.3, 112.2, 117.6, 127.9], "iao_charge": 0.86, "iao_charge_in_the_clean_stack": 0.81}, {"atom": "Ga50", "bonds_angstrom": {"N38": 1.859, "N65": 1.871, "N31": 1.883}, "bond_angles_degrees": [111.0, 116.3, 119.7], "iao_charge": 0.89, "iao_charge_in_the_clean_stack": 0.85}, {"atom": "Ga59", "bonds_angstrom": {"N44": 1.858, "N45": 1.872, "N74": 1.884}, "bond_angles_degrees": [116.0, 117.6, 118.7], "iao_charge": 0.92, "iao_charge_in_the_clean_stack": 0.85}, {"atom": "O240", "bonds_angstrom": {"Hf178": 2.063, "Hf227": 2.068, "Hf174": 2.324}, "bond_angles_degrees": [101.8, 112.3, 142.3], "iao_charge": -0.79, "iao_charge_in_the_clean_stack": -0.82}], "distances_across_the_defect_angstrom": {"N34–N64": 1.42, "N37–N34": 1.43, "N37–N64": 2.44, "N34–N33": 2.83, "N37–N33": 3.21, "N33–N64": 3.28}, "new_bonds_angstrom": {"Ga19–O217": 2.17, "N34–N37": 1.43, "N34–N64": 1.42}, "broken_bonds_angstrom": {"Ga19–N34": 4.17, "N34–Ga50": 2.85, "N34–Ga59": 3.66, "O240–Hf263": 3.11}, "largest_move_of_a_host_atom_angstrom": {"within 5 Å": 2.02, "beyond": 0.33}, "hirshfeld_spins": {"N34": 0.58, "N37": 0.09}, "hyperfine_couplings_MHz": [{"atom": "Ga78", "isotope": "Ga-69", "isotropic": 181.4, "principal_values": [167.9, 168.3, 208.0]}, {"atom": "Ga54", "isotope": "Ga-69", "isotropic": 179.7, "principal_values": [167.6, 169.1, 202.5]}, {"atom": "N34", "isotope": "N-14", "isotropic": 54.7, "principal_values": [16.9, 17.0, 130.1]}, {"atom": "N33", "isotope": "N-14", "isotropic": 6.0, "principal_values": [4.3, 4.3, 9.3]}], "localised_orbitals": [{"eV": -0.12, "spin": "up", "filling": 1.0, "share_on_the_near_atoms": 0.72, "largest_shares": {"N33": 0.26, "N34": 0.14, "N64": 0.1, "N37": 0.09}}, {"eV": 0.13, "spin": "down", "filling": 1.0, "share_on_the_near_atoms": 0.76, "largest_shares": {"N33": 0.59}}, {"eV": 0.26, "spin": "up", "filling": 1.0, "share_on_the_near_atoms": 0.81, "largest_shares": {"N33": 0.34, "N34": 0.21, "N37": 0.06, "N64": 0.06}}, {"eV": 2.75, "spin": "down", "filling": 0.0, "share_on_the_near_atoms": 0.72, "largest_shares": {"N34": 0.31, "Ga50": 0.14, "Ga59": 0.06, "N37": 0.05}}, {"eV": 2.87, "spin": "up", "filling": 0.0, "share_on_the_near_atoms": 0.53, "largest_shares": {"Ga59": 0.22, "Ga50": 0.2, "N34": 0.07, "N31": 0.06}}, {"eV": 3.01, "spin": "down", "filling": 0.0, "share_on_the_near_atoms": 0.66, "largest_shares": {"N34": 0.23, "Ga59": 0.18, "Ga50": 0.08, "N37": 0.04}}], "included_correction_for_periodic_images_eV": 0.27, "near_atoms_angstrom": {"N34": [0.28, 0.59, 0.38], "N37": [1.55, 0.54, -0.27], "N64": [0.21, 0.18, 1.74], "N33": [-0.48, -1.91, -0.7], "Ga22": [1.62, 0.49, -2.33], "Ga78": [-0.36, -1.74, 2.48], "Ga53": [3.03, -0.8, 0.11], "Ga48": [0.86, -3.02, -0.04], "Ga79": [-1.23, 1.32, 2.58], "Ga58": [-2.16, -2.31, -0.02], "Ga18": [-0.57, -1.87, -2.56], "N4": [0.05, -0.11, -3.23], "Ga54": [2.29, 2.39, 0.08], "Ga82": [1.92, 0.59, 2.64], "Ga50": [-0.68, 3.27, 0.17], "Ga59": [-3.36, 0.67, 0.11], "N74": [-3.0, 0.8, 1.95], "N44": [-3.52, -1.02, -0.65], "N38": [0.97, 3.59, -0.63], "N65": [-0.8, 3.11, 2.03], "Ga19": [-1.15, 1.34, -3.47], "N14": [-3.01, 0.77, -3.36], "N5": [-0.78, 3.18, -3.34], "N31": [-2.14, 4.24, -0.52], "N45": [-4.38, 2.02, -0.68], "O217": [-0.86, 0.96, -5.59], "Hf227": [-2.92, 0.77, -5.62], "O240": [-2.97, 0.6, -7.68], "Hf178": [-3.35, -1.42, -7.92], "Hf174": [-2.18, 1.59, -9.63]}}, "change of HSE06's formation energy in a cell of twice the area, eV": 0.1, "higher_forms_without_the_electronic_search": {"HSE06": [{"eV_higher": 0.08, "net_spin_moment_mu_B": 1, "new_bonds_angstrom": {"N1–Hf250": 2.62, "N13–Ga58": 2.11, "Ga18–O237": 2.02, "Ga19–O217": 2.27, "N33–N34": 1.18}, "broken_bonds_angstrom": {"N13–Hf230": 3.71, "Ga18–N33": 3.09, "Ga19–N34": 3.07, "N33–Ga48": 3.99, "N33–Ga58": 3.01, "Hf184–O233": 3.26, "Hf226–O233": 3.63, "O240–Hf263": 2.97}}], "r²SCAN": [{"eV_higher": 0.32, "net_spin_moment_mu_B": 1, "new_bonds_angstrom": {"N1–Hf250": 2.7, "Ga19–O217": 2.22, "N33–N34": 1.54, "N34–N37": 1.55, "N34–N64": 1.57}, "broken_bonds_angstrom": {"Ga19–N34": 4.11, "N34–Ga50": 3.34, "N34–Ga59": 3.39, "Hf184–O233": 3.03, "Hf226–O233": 3.39, "O240–Hf263": 3.01}}, {"eV_higher": 0.43, "net_spin_moment_mu_B": 1, "new_bonds_angstrom": {"N33–N34": 1.42, "N33–N37": 1.45, "N33–N64": 1.46}, "broken_bonds_angstrom": {"Ga18–N33": 3.73, "Ga19–N34": 2.48, "N33–Ga48": 3.53, "N33–Ga58": 3.56}}, {"eV_higher": 0.54, "net_spin_moment_mu_B": 1, "new_bonds_angstrom": {"N33–N64": 1.45, "N34–N64": 1.44, "N37–N64": 1.45}, "broken_bonds_angstrom": {"N64–Ga78": 3.5, "N64–Ga79": 3.51, "N64–Ga82": 3.54}}, {"eV_higher": 0.74, "net_spin_moment_mu_B": 1, "new_bonds_angstrom": {"N34–N37": 1.24}, "broken_bonds_angstrom": {"N34–Ga59": 3.35, "N37–Ga53": 3.34}}, {"eV_higher": 0.91, "net_spin_moment_mu_B": 1}, {"eV_higher": 2.02, "net_spin_moment_mu_B": 1, "new_bonds_angstrom": {"N37–N64": 1.43}, "broken_bonds_angstrom": {"Ga22–N37": 3.45}}]}}, {"charge": "+1", "formation_energy_eV": {"HSE06": 6.82, "HISS": 7.2, "r²SCAN": 7.29}, "in_HSE06": {"net_spin_moment_mu_B": 0, "atoms": [{"atom": "N37", "bonds_angstrom": {"N33": 1.128}, "iao_charge": 0.16, "iao_charge_in_the_clean_stack": -0.86}, {"atom": "N34", "bonds_angstrom": {"Ga50": 1.882, "Ga59": 1.888, "Ga19": 1.915}, "bond_angles_degrees": [109.4, 113.6, 117.6], "iao_charge": -0.85, "iao_charge_in_the_clean_stack": -0.86}, {"atom": "N33", "bonds_angstrom": {"N37": 1.128, "Ga58": 2.166}, "bond_angles_degrees": [131.8], "iao_charge": -0.14, "iao_charge_in_the_clean_stack": -0.86}, {"atom": "N64", "bonds_angstrom": {"Ga78": 1.865, "Ga82": 1.872, "Ga79": 1.876}, "bond_angles_degrees": [112.4, 112.6, 113.8], "iao_charge": -0.89, "iao_charge_in_the_clean_stack": -0.85}, {"atom": "Ga18", "bonds_angstrom": {"N13": 1.88, "N4": 1.92, "N3": 1.949, "O237": 2.027}, "bond_angles_degrees": [86.2, 91.0, 93.7, 110.8, 116.2, 133.0], "iao_charge": 0.79, "iao_charge_in_the_clean_stack": 0.78}, {"atom": "Ga22", "bonds_angstrom": {"N4": 1.95, "N8": 1.969, "N9": 1.97}, "bond_angles_degrees": [99.1, 100.7, 108.4], "iao_charge": 0.6, "iao_charge_in_the_clean_stack": 0.78}, {"atom": "Ga48", "bonds_angstrom": {"N32": 1.88, "N36": 1.883, "N63": 1.884}, "bond_angles_degrees": [112.9, 117.9, 119.0], "iao_charge": 0.88, "iao_charge_in_the_clean_stack": 0.85}, {"atom": "Ga53", "bonds_angstrom": {"N41": 1.948, "N68": 1.952, "N36": 1.983}, "bond_angles_degrees": [105.2, 106.5, 106.5], "iao_charge": 0.64, "iao_charge_in_the_clean_stack": 0.85}], "distances_across_the_defect_angstrom": {"N37–N33": 1.13, "N37–N34": 2.36, "N37–N64": 2.42, "N33–N64": 3.0, "N34–N33": 3.04, "N34–N64": 3.48}, "new_bonds_angstrom": {"Ga18–O237": 2.03, "N33–N37": 1.13, "Hf226–O262": 2.57}, "broken_bonds_angstrom": {"Ga18–N33": 2.77, "Ga22–N37": 2.98, "N33–Ga48": 2.4, "N37–Ga53": 3.09, "N37–Ga54": 3.62, "Hf184–O233": 2.9, "Hf226–O233": 3.35}, "largest_move_of_a_host_atom_angstrom": {"within 5 Å": 2.11, "beyond": 0.8}, "localised_orbitals": [{"eV": 0.03, "spin": "both", "filling": 1.0, "share_on_the_near_atoms": 0.6, "largest_shares": {"N34": 0.23, "Ga53": 0.08, "N9": 0.07, "Ga22": 0.05}}, {"eV": 0.12, "spin": "both", "filling": 1.0, "share_on_the_near_atoms": 0.7, "largest_shares": {"N64": 0.47}}, {"eV": 0.32, "spin": "both", "filling": 1.0, "share_on_the_near_atoms": 0.62, "largest_shares": {"N34": 0.23, "N64": 0.07, "Ga54": 0.07, "Ga53": 0.07}}, {"eV": 2.96, "spin": "both", "filling": 0.0, "share_on_the_near_atoms": 0.81, "largest_shares": {"N37": 0.33, "N33": 0.19, "N34": 0.08, "Ga48": 0.08}}, {"eV": 3.52, "spin": "both", "filling": 0.0, "share_on_the_near_atoms": 0.77, "largest_shares": {"N37": 0.31, "N33": 0.22, "N64": 0.05}}], "included_correction_for_periodic_images_eV": 0.04, "near_atoms_angstrom": {"N37": [-0.04, -0.5, -0.25], "N33": [-0.5, -1.52, -0.41], "N34": [-1.37, 1.37, -0.76], "N64": [0.02, 0.0, 2.11], "Ga22": [1.79, 0.56, -2.35], "Ga53": [3.03, -0.6, 0.0], "Ga50": [-0.81, 2.99, 0.03], "Ga59": [-3.02, 0.84, -0.01], "Ga79": [-1.28, 1.26, 2.61], "Ga78": [-0.42, -1.73, 2.64], "Ga82": [1.75, 0.53, 2.62], "N4": [0.13, 0.03, -3.22], "Ga54": [2.29, 2.27, -0.03], "Ga19": [-1.23, 1.37, -2.67], "Ga58": [-2.44, -2.33, 0.11], "Ga48": [1.11, -3.21, 0.13], "N36": [2.64, -2.43, -0.65], "Ga18": [-0.63, -1.73, -3.17], "N68": [3.1, -0.71, 1.95], "N63": [0.91, -3.04, 2.0], "N3": [0.76, -3.09, -3.18], "N8": [3.07, -0.64, -3.24], "N9": [2.38, 2.27, -3.13], "N13": [-2.4, -2.36, -3.13], "N41": [4.86, -0.2, -0.55], "N32": [0.48, -4.85, -0.53], "O237": [-0.83, -1.73, -5.19]}}, "change of HSE06's formation energy in a cell of twice the area, eV": -0.05, "higher_forms_without_the_electronic_search": {"HSE06": [{"eV_higher": 0.24, "net_spin_moment_mu_B": 0}], "r²SCAN": [{"eV_higher": 0.07, "net_spin_moment_mu_B": 4}, {"eV_higher": 0.4, "net_spin_moment_mu_B": 0, "new_bonds_angstrom": {"N33–N34": 1.55, "N33–N37": 1.53, "N33–N64": 1.6}, "broken_bonds_angstrom": {"Ga18–N33": 3.46, "N33–Ga48": 3.3, "N33–Ga58": 3.35}}, {"eV_higher": 0.44, "net_spin_moment_mu_B": 0, "new_bonds_angstrom": {"N33–N64": 1.58, "N34–N64": 1.54, "N37–N64": 1.55}, "broken_bonds_angstrom": {"N64–Ga78": 3.32, "N64–Ga79": 3.31, "N64–Ga82": 3.36}}, {"eV_higher": 0.52, "net_spin_moment_mu_B": 0, "new_bonds_angstrom": {"N34–N37": 1.24}, "broken_bonds_angstrom": {"N34–Ga59": 3.35, "N37–Ga53": 3.33}}, {"eV_higher": 0.64, "net_spin_moment_mu_B": 0, "new_bonds_angstrom": {"Ga22–Ga53": 2.82, "Ga22–Ga54": 2.79, "N37–N64": 1.21}, "broken_bonds_angstrom": {"Ga22–N37": 3.33, "N37–Ga53": 3.08, "N37–Ga54": 3.26, "N64–Ga82": 2.36, "Hf184–O233": 2.88, "Hf226–O233": 3.3, "O240–Hf263": 2.9}}, {"eV_higher": 0.8, "net_spin_moment_mu_B": 0, "new_bonds_angstrom": {"Ga19–O217": 2.25, "N34–N37": 1.55, "N34–N64": 1.52}, "broken_bonds_angstrom": {"Ga19–N34": 4.0, "N34–Ga59": 3.44, "O240–Hf263": 3.07}}, {"eV_higher": 0.85, "net_spin_moment_mu_B": 2, "new_bonds_angstrom": {"N34–N64": 1.42, "N37–N64": 1.43}, "broken_bonds_angstrom": {"N64–Ga78": 3.59, "N64–Ga79": 3.36, "N64–Ga82": 3.39}}, {"eV_higher": 1.4, "net_spin_moment_mu_B": 0}, {"eV_higher": 2.09, "net_spin_moment_mu_B": 0, "new_bonds_angstrom": {"N31–N34": 1.65}, "broken_bonds_angstrom": {"N31–Ga46": 3.11}}]}}, {"charge": "0", "formation_energy_eV": {"HSE06": 7.82, "HISS": 8.08, "r²SCAN": 7.41}, "in_HSE06": {"net_spin_moment_mu_B": 3, "atoms": [{"atom": "N37", "bonds_angstrom": {"Ga22": 1.897, "Ga53": 1.901, "Ga54": 1.911}, "bond_angles_degrees": [112.1, 112.2, 115.3], "iao_charge": -0.71, "iao_charge_in_the_clean_stack": -0.86}, {"atom": "N34", "bonds_angstrom": {"Ga50": 1.928, "Ga59": 1.938, "Ga19": 1.98}, "bond_angles_degrees": [113.3, 116.8, 117.8], "iao_charge": -0.61, "iao_charge_in_the_clean_stack": -0.86}, {"atom": "N33", "bonds_angstrom": {"Ga58": 1.915, "Ga48": 1.924, "Ga18": 1.94}, "bond_angles_degrees": [112.4, 116.0, 117.3], "iao_charge": -0.61, "iao_charge_in_the_clean_stack": -0.86}, {"atom": "N64", "bonds_angstrom": {"Ga82": 1.902, "Ga78": 1.903, "Ga79": 1.905}, "bond_angles_degrees": [113.6, 114.2, 114.7], "iao_charge": -0.73, "iao_charge_in_the_clean_stack": -0.85}], "distances_across_the_defect_angstrom": {"N37–N64": 3.34, "N37–N34": 3.46, "N37–N33": 3.52, "N33–N64": 3.54, "N34–N64": 3.58, "N34–N33": 3.59}, "largest_move_of_a_host_atom_angstrom": {"within 5 Å": 0.25, "beyond": 0.05}, "hirshfeld_spins": {"N34": 0.72, "N33": 0.71, "N37": 0.52, "N64": 0.47}, "hyperfine_couplings_MHz": [{"atom": "N33", "isotope": "N-14", "isotropic": 12.3, "principal_values": [0.0, 0.0, 36.9]}, {"atom": "N34", "isotope": "N-14", "isotropic": 12.0, "principal_values": [-0.4, -0.3, 36.7]}, {"atom": "N37", "isotope": "N-14", "isotropic": 13.3, "principal_values": [4.1, 4.2, 31.5]}, {"atom": "N64", "isotope": "N-14", "isotropic": 13.0, "principal_values": [4.7, 4.8, 29.5]}], "localised_orbitals": [{"eV": 0.46, "spin": "down", "filling": 1.0, "share_on_the_near_atoms": 0.76, "largest_shares": {"N64": 0.29, "N37": 0.23, "N34": 0.08, "N33": 0.07}}, {"eV": 1.65, "spin": "down", "filling": 0.0, "share_on_the_near_atoms": 0.81, "largest_shares": {"N64": 0.36, "N37": 0.34}}, {"eV": 1.91, "spin": "down", "filling": 0.0, "share_on_the_near_atoms": 0.83, "largest_shares": {"N33": 0.38, "N34": 0.19, "N37": 0.12}}, {"eV": 2.16, "spin": "down", "filling": 0.0, "share_on_the_near_atoms": 0.83, "largest_shares": {"N34": 0.45, "N33": 0.26}}], "included_correction_for_periodic_images_eV": 0.0, "near_atoms_angstrom": {"N37": [1.9, 0.56, -0.59], "N64": [0.04, 0.02, 2.13], "N34": [-1.44, 1.45, -0.79], "N33": [-0.49, -2.01, -0.72], "Ga22": [1.71, 0.49, -2.48], "Ga50": [-0.79, 3.06, 0.05], "Ga59": [-3.07, 0.77, 0.0], "Ga78": [-0.41, -1.77, 2.59], "Ga79": [-1.29, 1.29, 2.6], "Ga53": [3.08, -0.78, 0.06], "Ga48": [0.94, -3.05, 0.03], "Ga58": [-2.23, -2.3, 0.04], "Ga82": [1.81, 0.54, 2.6], "Ga54": [2.26, 2.34, 0.03], "N4": [0.02, -0.08, -3.26], "Ga18": [-0.55, -1.84, -2.65], "Ga19": [-1.25, 1.33, -2.76]}}, "change of HSE06's formation energy in a cell of twice the area, eV": -0.02, "higher_forms_without_the_electronic_search": {"HSE06": [{"eV_higher": 0.0, "net_spin_moment_mu_B": 1}], "r²SCAN": [{"eV_higher": 0.08, "net_spin_moment_mu_B": 1}]}}, {"charge": "−1", "formation_energy_eV": {"HSE06": 9.14, "HISS": 9.68, "r²SCAN": 8.3}, "in_HSE06": {"net_spin_moment_mu_B": 2, "atoms": [{"atom": "N37", "bonds_angstrom": {"Ga22": 1.853, "Ga54": 1.858, "Ga53": 1.86}, "bond_angles_degrees": [109.0, 110.2, 115.4], "iao_charge": -0.9, "iao_charge_in_the_clean_stack": -0.86}, {"atom": "N34", "bonds_angstrom": {"Ga50": 1.926, "Ga59": 1.935, "Ga19": 1.975}, "bond_angles_degrees": [115.5, 116.7, 117.8], "iao_charge": -0.58, "iao_charge_in_the_clean_stack": -0.86}, {"atom": "N33", "bonds_angstrom": {"Ga58": 1.847, "Ga48": 1.861, "Ga18": 1.869}, "bond_angles_degrees": [109.6, 113.0, 114.1], "iao_charge": -0.91, "iao_charge_in_the_clean_stack": -0.86}, {"atom": "N64", "bonds_angstrom": {"Ga79": 1.92, "Ga82": 1.921, "Ga78": 1.922}, "bond_angles_degrees": [116.3, 116.8, 117.3], "iao_charge": -0.59, "iao_charge_in_the_clean_stack": -0.85}, {"atom": "O240", "bonds_angstrom": {"Hf178": 2.03, "Hf227": 2.195, "Hf174": 2.281}, "bond_angles_degrees": [101.2, 109.9, 140.2], "iao_charge": -0.81, "iao_charge_in_the_clean_stack": -0.82}, {"atom": "Hf263", "bonds_angstrom": {"O258": 2.036, "O183": 2.066, "O251": 2.069, "O248": 2.07, "O256": 2.08, "O191": 2.265}, "iao_charge": 1.54, "iao_charge_in_the_clean_stack": 1.54}], "distances_across_the_defect_angstrom": {"N37–N64": 3.38, "N37–N33": 3.41, "N37–N34": 3.45, "N34–N33": 3.51, "N33–N64": 3.52, "N34–N64": 3.69}, "broken_bonds_angstrom": {"O240–Hf263": 2.94}, "largest_move_of_a_host_atom_angstrom": {"within 5 Å": 0.28, "beyond": 0.19}, "hirshfeld_spins": {"N34": 0.76, "N64": 0.73}, "hyperfine_couplings_MHz": [{"atom": "N34", "isotope": "N-14", "isotropic": 18.3, "principal_values": [-1.3, -1.1, 57.4]}, {"atom": "N64", "isotope": "N-14", "isotropic": 18.9, "principal_values": [-0.3, -0.2, 57.2]}, {"atom": "N37", "isotope": "N-14", "isotropic": 4.7, "principal_values": [2.8, 3.1, 8.2]}, {"atom": "N33", "isotope": "N-14", "isotropic": 3.2, "principal_values": [1.7, 1.9, 6.0]}], "localised_orbitals": [{"eV": 0.39, "spin": "down", "filling": 1.0, "share_on_the_near_atoms": 0.68, "largest_shares": {"N37": 0.31, "N33": 0.18, "N64": 0.05}}, {"eV": 0.4, "spin": "up", "filling": 1.0, "share_on_the_near_atoms": 0.65, "largest_shares": {"N37": 0.39, "N33": 0.13}}, {"eV": 0.72, "spin": "up", "filling": 1.0, "share_on_the_near_atoms": 0.76, "largest_shares": {"N33": 0.47, "N37": 0.17}}, {"eV": 0.94, "spin": "down", "filling": 1.0, "share_on_the_near_atoms": 0.79, "largest_shares": {"N33": 0.41, "N37": 0.25}}, {"eV": 2.15, "spin": "down", "filling": 0.0, "share_on_the_near_atoms": 0.81, "largest_shares": {"N64": 0.56}}, {"eV": 2.49, "spin": "down", "filling": 0.0, "share_on_the_near_atoms": 0.83, "largest_shares": {"N34": 0.61, "N64": 0.1}}], "included_correction_for_periodic_images_eV": 0.08, "near_atoms_angstrom": {"N37": [1.86, 0.58, -0.53], "N33": [-0.49, -1.89, -0.66], "N34": [-1.46, 1.48, -0.79], "N64": [0.03, 0.02, 2.25], "Ga22": [1.71, 0.5, -2.38], "Ga48": [0.87, -2.99, -0.01], "Ga53": [3.05, -0.74, 0.03], "Ga58": [-2.16, -2.3, 0.0], "Ga59": [-3.08, 0.76, -0.01], "Ga50": [-0.78, 3.07, 0.04], "Ga18": [-0.55, -1.84, -2.53], "Ga78": [-0.42, -1.82, 2.59], "N4": [0.02, -0.07, -3.22], "Ga79": [-1.33, 1.32, 2.62], "Ga82": [1.85, 0.55, 2.59], "Ga54": [2.27, 2.31, 0.01], "Ga19": [-1.25, 1.33, -2.75], "Hf227": [-2.79, 0.84, -5.48], "O251": [4.68, -0.53, -5.55], "O258": [-4.61, 1.7, -5.84], "O183": [4.21, 1.95, -6.27], "O240": [-3.01, 0.69, -7.66], "Hf178": [-3.27, -1.31, -7.89], "Hf263": [5.6, 0.62, -7.01], "O248": [-5.22, -1.11, -7.94], "Hf174": [-2.15, 1.59, -9.57], "O256": [4.69, 0.52, -8.87], "O191": [-5.49, 2.58, -8.08]}}, "change of HSE06's formation energy in a cell of twice the area, eV": 0.01, "higher_forms_without_the_electronic_search": {"r²SCAN": [{"eV_higher": 0.58, "net_spin_moment_mu_B": 0}, {"eV_higher": 1.79, "net_spin_moment_mu_B": 0, "new_bonds_angstrom": {"N31–N34": 1.65}, "broken_bonds_angstrom": {"N31–Ga46": 3.12}}, {"eV_higher": 2.08, "net_spin_moment_mu_B": 0, "new_bonds_angstrom": {"N37–Ga82": 2.02, "N64–N97": 1.68}, "broken_bonds_angstrom": {"Ga82–N97": 2.72, "Hf178–O186": 2.95, "O240–Hf263": 3.07}}]}}, {"charge": "−2", "formation_energy_eV": {"HSE06": 10.73, "HISS": 11.75, "r²SCAN": 9.43}, "in_HSE06": {"net_spin_moment_mu_B": 1, "atoms": [{"atom": "N37", "bonds_angstrom": {"Ga22": 1.83, "Ga53": 1.848, "Ga54": 1.849}, "bond_angles_degrees": [111.4, 112.7, 115.5], "iao_charge": -0.91, "iao_charge_in_the_clean_stack": -0.86}, {"atom": "N34", "bonds_angstrom": {"Ga50": 1.927, "Ga59": 1.936, "Ga19": 1.967}, "bond_angles_degrees": [114.8, 117.4, 118.7], "iao_charge": -0.57, "iao_charge_in_the_clean_stack": -0.86}, {"atom": "N33", "bonds_angstrom": {"Ga58": 1.843, "Ga18": 1.849, "Ga48": 1.855}, "bond_angles_degrees": [111.5, 113.8, 115.0], "iao_charge": -0.92, "iao_charge_in_the_clean_stack": -0.86}, {"atom": "N64", "bonds_angstrom": {"Ga79": 1.841, "Ga78": 1.846, "Ga82": 1.85}, "bond_angles_degrees": [115.4, 115.4, 115.6], "iao_charge": -0.92, "iao_charge_in_the_clean_stack": -0.85}, {"atom": "O240", "bonds_angstrom": {"Hf178": 2.029, "Hf227": 2.207, "Hf174": 2.28}, "bond_angles_degrees": [100.9, 109.7, 140.0], "iao_charge": -0.81, "iao_charge_in_the_clean_stack": -0.82}, {"atom": "Hf263", "bonds_angstrom": {"O258": 2.036, "O251": 2.061, "O183": 2.069, "O248": 2.071, "O256": 2.079, "O191": 2.266}, "iao_charge": 1.53, "iao_charge_in_the_clean_stack": 1.54}], "distances_across_the_defect_angstrom": {"N37–N64": 3.4, "N37–N33": 3.48, "N37–N34": 3.5, "N33–N64": 3.53, "N34–N33": 3.55, "N34–N64": 3.63}, "broken_bonds_angstrom": {"O240–Hf263": 2.92}, "largest_move_of_a_host_atom_angstrom": {"within 5 Å": 0.29, "beyond": 0.18}, "hirshfeld_spins": {"N34": 0.76}, "hyperfine_couplings_MHz": [{"atom": "N34", "isotope": "N-14", "isotropic": 37.2, "principal_values": [-2.3, -2.1, 116.1]}, {"atom": "Ga59", "isotope": "Ga-69", "isotropic": -109.2, "principal_values": [-110.8, -109.9, -106.7]}, {"atom": "Ga50", "isotope": "Ga-69", "isotropic": -107.2, "principal_values": [-109.2, -107.9, -104.5]}, {"atom": "Ga19", "isotope": "Ga-69", "isotropic": -94.8, "principal_values": [-100.1, -95.5, -88.9]}], "localised_orbitals": [{"eV": 1.11, "spin": "up", "filling": 1.0, "share_on_the_near_atoms": 0.78, "largest_shares": {"N33": 0.35, "N37": 0.28}}, {"eV": 1.17, "spin": "up", "filling": 1.0, "share_on_the_near_atoms": 0.76, "largest_shares": {"N64": 0.4, "N33": 0.16, "N37": 0.12}}, {"eV": 1.18, "spin": "down", "filling": 1.0, "share_on_the_near_atoms": 0.79, "largest_shares": {"N37": 0.31, "N33": 0.31, "N64": 0.06}}, {"eV": 1.22, "spin": "down", "filling": 1.0, "share_on_the_near_atoms": 0.77, "largest_shares": {"N64": 0.39, "N33": 0.19, "N37": 0.1}}, {"eV": 2.7, "spin": "down", "filling": 0.0, "share_on_the_near_atoms": 0.83, "largest_shares": {"N34": 0.69}}], "included_correction_for_periodic_images_eV": 0.31, "near_atoms_angstrom": {"N37": [1.91, 0.58, -0.59], "N33": [-0.49, -1.93, -0.7], "N64": [0.01, 0.02, 2.19], "N34": [-1.47, 1.48, -0.8], "Ga22": [1.72, 0.5, -2.41], "Ga48": [0.87, -2.99, -0.01], "Ga78": [-0.41, -1.73, 2.57], "Ga53": [3.04, -0.74, 0.04], "Ga58": [-2.15, -2.29, 0.01], "Ga82": [1.75, 0.52, 2.57], "Ga50": [-0.78, 3.06, 0.06], "Ga59": [-3.07, 0.75, 0.02], "Ga79": [-1.28, 1.26, 2.62], "Ga18": [-0.55, -1.85, -2.55], "Ga54": [2.26, 2.29, 0.02], "N4": [0.02, -0.08, -3.24], "Ga19": [-1.24, 1.33, -2.74], "Hf227": [-2.79, 0.84, -5.47], "O251": [4.7, -0.52, -5.56], "O258": [-4.6, 1.7, -5.83], "O183": [4.22, 1.96, -6.28], "O240": [-3.02, 0.7, -7.66], "Hf178": [-3.26, -1.3, -7.89], "Hf263": [-5.86, 0.62, -7.01], "O248": [-5.21, -1.11, -7.95], "Hf174": [-2.15, 1.59, -9.57], "O256": [4.69, 0.52, -8.88], "O191": [-5.48, 2.59, -8.08]}}, "change of HSE06's formation energy in a cell of twice the area, eV": 0.07}, {"charge": "−3", "formation_energy_eV": {"HSE06": 12.76, "HISS": 14.25, "r²SCAN": 10.97}, "in_HSE06": {"net_spin_moment_mu_B": 0, "atoms": [{"atom": "N37", "bonds_angstrom": {"Ga22": 1.825, "Ga53": 1.837, "Ga54": 1.844}, "bond_angles_degrees": [112.5, 112.7, 117.3], "iao_charge": -0.91, "iao_charge_in_the_clean_stack": -0.86}, {"atom": "N34", "bonds_angstrom": {"Ga50": 1.845, "Ga59": 1.853, "Ga19": 1.858}, "bond_angles_degrees": [114.0, 116.8, 117.0], "iao_charge": -0.92, "iao_charge_in_the_clean_stack": -0.86}, {"atom": "N33", "bonds_angstrom": {"Ga58": 1.839, "Ga18": 1.843, "Ga48": 1.845}, "bond_angles_degrees": [111.3, 115.3, 116.2], "iao_charge": -0.92, "iao_charge_in_the_clean_stack": -0.86}, {"atom": "N64", "bonds_angstrom": {"Ga78": 1.838, "Ga79": 1.84, "Ga82": 1.841}, "bond_angles_degrees": [116.8, 117.1, 117.2], "iao_charge": -0.92, "iao_charge_in_the_clean_stack": -0.85}, {"atom": "Hf178", "bonds_angstrom": {"O248": 1.956, "O240": 2.018, "O199": 2.07, "O205": 2.086, "O225": 2.167, "O171": 2.52}, "iao_charge": 1.5, "iao_charge_in_the_clean_stack": 1.51}, {"atom": "O186", "bonds_angstrom": {"Hf185": 2.007, "Hf196": 2.089, "Hf181": 2.164, "Hf184": 2.8}, "bond_angles_degrees": [80.6, 85.6, 98.6, 108.0, 139.4, 151.4], "iao_charge": -0.76, "iao_charge_in_the_clean_stack": -0.75}, {"atom": "O240", "bonds_angstrom": {"Hf178": 2.018, "Hf174": 2.245, "Hf227": 2.248}, "bond_angles_degrees": [100.0, 110.1, 141.3], "iao_charge": -0.81, "iao_charge_in_the_clean_stack": -0.82}, {"atom": "Hf263", "bonds_angstrom": {"O258": 2.03, "O251": 2.052, "O183": 2.06, "O248": 2.074, "O256": 2.086, "O191": 2.265}, "iao_charge": 1.52, "iao_charge_in_the_clean_stack": 1.54}], "distances_across_the_defect_angstrom": {"N37–N64": 3.47, "N37–N34": 3.5, "N37–N33": 3.51, "N34–N33": 3.55, "N33–N64": 3.6, "N34–N64": 3.67}, "broken_bonds_angstrom": {"Hf178–O186": 2.91, "O240–Hf263": 2.98}, "largest_move_of_a_host_atom_angstrom": {"within 5 Å": 0.29, "beyond": 0.27}, "localised_orbitals": [{"eV": 0.76, "spin": "both", "filling": 1.0, "share_on_the_near_atoms": 0.7, "largest_shares": {"N64": 0.18, "N37": 0.17, "N34": 0.13, "N33": 0.11}}, {"eV": 1.42, "spin": "both", "filling": 1.0, "share_on_the_near_atoms": 0.78, "largest_shares": {"N64": 0.33, "N33": 0.16, "N34": 0.14, "N37": 0.06}}, {"eV": 1.44, "spin": "both", "filling": 1.0, "share_on_the_near_atoms": 0.79, "largest_shares": {"N37": 0.33, "N33": 0.2, "N64": 0.15}}, {"eV": 1.6, "spin": "both", "filling": 1.0, "share_on_the_near_atoms": 0.77, "largest_shares": {"N34": 0.39, "N33": 0.19, "N37": 0.09}}], "included_correction_for_periodic_images_eV": 0.71, "near_atoms_angstrom": {"N37": [1.94, 0.57, -0.58], "N33": [-0.49, -1.96, -0.71], "N34": [-1.44, 1.46, -0.78], "N64": [0.02, 0.02, 2.26], "Ga22": [1.69, 0.49, -2.39], "Ga59": [-3.0, 0.8, -0.03], "Ga50": [-0.82, 3.0, 0.01], "Ga48": [0.87, -3.0, -0.01], "Ga58": [-2.15, -2.27, 0.01], "Ga78": [-0.41, -1.74, 2.57], "Ga53": [3.06, -0.75, 0.04], "Ga79": [-1.28, 1.27, 2.59], "Ga82": [1.77, 0.52, 2.57], "Ga18": [-0.55, -1.84, -2.54], "Ga54": [2.24, 2.29, 0.01], "Ga19": [-1.27, 1.34, -2.63], "N4": [0.01, -0.08, -3.24], "Hf227": [-2.78, 0.85, -5.43], "O225": [-3.53, -1.09, -5.74], "O251": [4.7, -0.52, -5.56], "O258": [-4.6, 1.69, -5.85], "O183": [4.21, 1.96, -6.26], "O240": [-2.99, 0.72, -7.67], "Hf178": [-3.27, -1.27, -7.88], "O205": [-3.51, -3.23, -7.23], "Hf263": [5.59, 0.63, -7.0], "Hf196": [-2.09, -4.76, -7.59], "O171": [-1.39, -0.39, -9.31], "O248": [-5.21, -1.08, -7.95], "Hf174": [-2.14, 1.58, -9.56], "O256": [4.68, 0.53, -8.88], "O191": [-5.5, 2.59, -8.08], "O186": [-2.16, -3.56, -9.3], "O199": [-3.59, -1.77, -9.86], "Hf185": [-1.44, -2.07, -10.44], "Hf184": [0.33, -4.77, -9.69], "Hf181": [-4.24, -3.86, -9.83]}}, "change of HSE06's formation energy in a cell of twice the area, eV": 0.07}], "to_add_to_HSE06's_formation_energies_eV": {"with Ga from GaN that is in equilibrium with the element N": -1.12}, "agreement_of_the_functionals": {"formation_energies_of_one_sign": "8 of 8"}, "run_times": ["r²SCAN relaxation in our DFT code (263 atoms): 176 s on 16 vCPUs (AMD EPYC).", "search of the defect's forms with the learned potential PET-MAD, 2 runs (262 atoms): 272 to 467 s each on 16 vCPUs (AMD EPYC).", "r²SCAN single point with a search for lower states in our DFT code (263 atoms): 182 s on 32 vCPUs (AMD EPYC).", "r²SCAN rough single points on the proposed forms in our DFT code, 4 runs (262 atoms): 304 to 378 s each on 16 vCPUs (AMD EPYC 9755).", "r²SCAN relaxation in our DFT code, 66 runs (262 to 263 atoms): 14 to 59 s each on one H100.", "relaxations with a learned potential, and not DFT, 16 runs (262 atoms): 8 to 19 s each on one shared H100.", "r²SCAN single point with a search for lower states in our DFT code, 11 runs (262 atoms): 17 to 45 s each on one H100.", "HSE06 relaxation in our DFT code, 2 runs (263 to 526 atoms): 33 to 49 s each on one H200.", "HSE06 single point with a search for lower states in our DFT code (263 atoms): 1,140 s on 32 vCPUs (AMD EPYC).", "HSE06 relaxation in our DFT code, 19 runs (262 to 525 atoms): 23 to 154 s each on one H100.", "HSE06 single point with a search for lower states in our DFT code, 22 runs (262 atoms): 59 to 338 s each on one H100.", "HISS single point with a search for lower states in our DFT code, 8 runs (262 atoms): 72 to 310 s each on one H100.", "HISS single point with a search for lower states in our DFT code (263 atoms): 1,463 s on 32 vCPUs (AMD EPYC).", "TASK single point with a search for lower states in our DFT code, 8 runs (262 atoms): 18 to 46 s each on one H100.", "TASK single point with a search for lower states in our DFT code (263 atoms): 170 s on 32 vCPUs (AMD EPYC)."]}